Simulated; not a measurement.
{"formula": "NaCaDyF6", "space_group": "P3", "property": "orbital make-up of the electronic states", "method": {"name": "r²SCAN, with Löwdin's projections of the states", "program": "our DFT code", "known_error": "In our tests on 61 crystals, our DFT code and VASP agreed within 0.05 eV on a centre and 1 point on a share nine times in ten, but another choice of orbitals often changes a share by 10 to 60% of itself, and typically moves a centre by 0.1 eV, or by 0.3 for an early metal's d and 0.7 for a metal's p."}, "notes": ["Our DFT code projects the states on free atoms' orbitals, made orthogonal by Löwdin's method, and our own script averages over energy, so counts and shares are approximate.", "A shell's centre is the mean energy of the middle 80% of its filled states, over all its element's atoms, and its marks are the means around their 10% and 90% points. Its count includes its share of the bonds, so a formally empty shell has one too.", "What a shell has below the lowest energy that is counted, as in the 2s bands of N, O and F, is left out, so its count can be short.", "Energies are from the valence-band top, and states are counted down to −12 eV. A shell may have gaps between its marks, so its centre is a mean and needn't be a level. Weight in a distant band can pull a mark far out, and the centre too.", "The shares of the highest filled and the lowest empty state are means over any states that are degenerate with them. Those within 0.3 eV can differ, since a flatter band nearby can outweigh that state.", "The empty d shell of Ca is projected on for the shares, and not for the counts.", "The d shells of Ca and Dy are wide enough to take in part of the neighbours' states, so their weight in the filled states can be too high.", "The remaining notes are on the crystal's structure and ground state.", "Dy is calculated as trivalent, with its 4f electrons held in the core, so their moment and levels are left out. Its PAW file is pslibrary's, regenerated with an added f projector that was set by agreement with VASP.", "The gap in r²SCAN is usually too narrow, but the 4f levels that are left out, above all Pr's and Tb's, can really lie inside a wide gap, and make the real one narrower still."], "caution": "Some of these results are doubtful; see the notes after them.", "values": {"filled_shells": {"Dy 5d": {"electrons_per_atom": 1.0, "centre_eV": -2.14, "lower_mark_eV": -2.8, "upper_mark_eV": -0.9}, "F 2p": {"electrons_per_atom": 5.7, "centre_eV": -1.17, "lower_mark_eV": -2.5, "upper_mark_eV": -0.2}}, "shares_within_0.3_eV_of_the_valence_band_top_percent": {"F 2p": 98, "Ca 3d": 1, "the rest": 1}, "shares_within_0.3_eV_of_the_conduction_band_bottom_percent": {"Dy 5d": 5, "F 2p": 3, "the rest": 92}, "shares_of_the_highest_filled_state_percent": {"F 2p": 99, "the rest": 1}, "shares_of_the_lowest_empty_state_percent": {"Dy 5d": 4, "F 2p": 1, "the rest": 95}}, "structure": {"cell": {"a": 5.951, "c": 3.536}, "sites": [["Na", "1a", 0, 0, 0], ["Ca", "1b", "1/3", "2/3", 0.2237], ["Dy", "1c", "2/3", "1/3", 0.7119], ["F", "3d", 0.0712, 0.6879, 0.7196], ["F", "3d", 0.3997, 0.0935, 0.2142]], "relaxed_in": "r²SCAN", "starting_structure": "a calculated one, made by putting other elements into a structure from the Materials Project or the Crystallography Open Database and relaxing it with the learned potential PET-OMat"}, "ground_state": {"method": "r²SCAN", "program": "our DFT code", "energy_above_hull_meV_per_atom": 0, "magnetic_order_without_4f_moments": "none"}, "notes_on_the_results": {"notes": ["The rest of the states lies in shells that aren't named, such as most elements' outer s, or in no orbital, as between the atoms. At the conduction-band bottom it is so large that the named shells are a poor description. Most metals' empty p shells aren't projected on, so their neighbours' counts and shares take in part of that weight."]}, "run_times": {"this_property": ["Our DFT code, r²SCAN single point with density of states, 2 runs (9 atoms, 175 k-points, 1,936-point k-mesh for the density of states): 28 to 30 s each on 16 vCPUs (Intel Xeon).", "Of these, the runs added for the analysis of the shells (methods run: r²SCAN) used 7.5 vCPU-minutes.", "Of these, the runs added for the analysis of the band edges (methods run: r²SCAN) used 8.0 vCPU-minutes.", "A calculation may also rest on runs that weren't added for it."]}}